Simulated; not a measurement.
{"formula": "Hf3MnIr2", "space_group": "Cmmm", "property": "relaxed structure and formation energy", "method": {"name": "r²SCAN", "program": "dft", "known_error": "On alloys and other crystals with few anions or none in our tests, it missed measured formation enthalpies by 0.05 eV per atom and volumes by 1.5% on average. Its competing phases and elements may have used any of our builds. Put on one zero, their energies agreed within 0.13 meV per atom in nine of ten, but about one magnetic run in fifty ended in another state."}, "notes": ["A learned potential took the relaxation's first steps, and DFT finished it. No distortion of lower symmetry was looked for, except any that an order of spins or orbitals brings, so the crystal may be unstable against one.", "In our tests the cohesive energies of 22 transition metals missed by 0.4 eV per atom on average, and a compound carries its elements' errors in proportion.", "The states at the Fermi level are averaged over about 0.1 eV.", "A label such as Hf1 counts that element's sites, in the structure's order.", "The formation energy is relative to hcp Hf, antiferromagnetic δ-Mn (lower in r²SCAN than its usual form) and fcc Ir.", "Our list of phases has no other structure of this formula, so none was compared."], "values": {"formation_energy_eV_per_atom": -0.734, "energy_above_hull_meV_per_atom": 51, "cohesive_energy_eV_per_atom": 6.83, "band_gap_eV": 0.0, "states_at_fermi_level_per_eV_per_atom": 0.28, "unenhanced_sommerfeld_coefficient_mJ_per_K2_per_mol_of_atoms": 0.67, "density_g_per_cm3": 16.09, "volume_Å3_per_atom": 16.77, "magnetic_order": "none", "formation_energy_with_spin_orbit_eV_per_atom": -0.741, "band_gap_with_spin_orbit_eV": 0.0, "states_at_fermi_level_with_spin_orbit_per_eV_per_atom": 0.28, "dimensions_of_bonding": 3, "is_polar": false, "nearest_neighbours_Å": {"Hf–Mn": 2.75, "Hf–Ir": 2.79}, "neighbours": {"Hf1": "4 Ir at 2.79 Å, 4 Mn at 2.80 Å and 6 Hf (4 at 3.13 and 2 at 3.35 Å)", "Hf2": "2 Mn at 2.75 Å, 6 Ir (4 at 2.80 and 2 at 2.83 Å) and 6 Hf (2 at 3.13, 2 at 3.25 and 2 at 3.35 Å)", "Mn": "8 Hf (4 at 2.75 and 4 at 2.80 Å) and 4 Ir at 3.17 Å", "Ir": "8 Hf (2 at 2.79, 4 at 2.80 and 2 at 2.83 Å), 2 Ir at 3.16 Å and 2 Mn at 3.17 Å"}, "shortest_distances_of_other_pairs_Å": {"Mn–Mn": 3.35}, "lowest_mixture_of_other_formulas": [{"formula": "HfIr", "space_group": "Cmcm", "share_of_atoms": 0.333, "formation_energy_eV_per_atom": -1.053, "structure_is_by_analogy": true}, {"formula": "Hf2Ir", "space_group": "Pnma", "share_of_atoms": 0.333, "formation_energy_eV_per_atom": -0.812, "structure_is_from": "OQMD"}, {"formula": "Hf2Mn3Ir", "space_group": "R-3m", "share_of_atoms": 0.333, "formation_energy_eV_per_atom": -0.49, "structure_is_from": "Alexandria"}], "energy_above_that_mixture_meV_per_atom": 51}, "structure": {"cell": {"a": 4.486, "b": 13.406, "c": 3.346}, "sites": [["Hf", "2a", 0, 0, 0], ["Hf", "4i", 0, 0.3376, 0], ["Mn", "2c", 0.5, 0, 0.5], ["Ir", "4j", 0, 0.167, 0.5]], "relaxed_in": "r²SCAN", "before_relaxation": {"source": "a calculated one, made by putting other elements into a structure from the Materials Project or the Crystallography Open Database and relaxing it with the learned potential PET-OMat", "space_group": "Cmmm", "cell": {"a": 4.516, "b": 13.518, "c": 3.336}, "sites": [["Hf", "2a", 0, 0, 0], ["Hf", "4i", 0, 0.3381, 0], ["Mn", "2c", 0.5, 0, 0.5], ["Ir", "4j", 0, 0.1672, 0.5]]}}, "notes_on_the_results": {"notes": ["The values with spin–orbit coupling rest on a further run, with no atom moved. All the others leave it out. The coupling's change in the states at the Fermi level is only rough, above all near a band's edge, since its tetrahedra aren't corrected for the bands' curvature.", "The hull is built from a list of measured and predicted phases of these elements, in the same method. Most of those were relaxed by a learned potential and then loosely by DFT, which in a few left the potential's cell as it was. Where a further search of such a phase's structure and magnetic order ended lower and lowers the hull, that result counts.", "This is the lowest state found from 12 collinear starts. With the two compared states relaxed and with the full k-points, this state lies 263 meV per Mn below parallel spins."]}, "run_times": {"relaxation_and_ground_state": ["r²SCAN single point, 13 runs: from 5 s (6 atoms, 384 k-points, light settings) to 33 s (6 atoms, 864 k-points) on 4 vCPUs, summing to 3.7 min.", "r²SCAN single point, 7 runs (spin-polarised): from 19 s (12 atoms, 144 k-points, light settings) to 47 s (24 atoms, 80 k-points, light settings) on 16 vCPUs, summing to 4.2 min.", "r²SCAN relaxation, 2 runs (6 atoms): 15 s (384 k-points, 6 steps) and 33 s (864 k-points, 4 steps) on 4 vCPUs.", "r²SCAN relaxation, 5 runs (spin-polarised): from 20 s (6 atoms, 360 k-points, 5 steps) to 5.7 min (12 atoms, 440 k-points, 12 steps) on 16 vCPUs (Intel Xeon), summing to 11 min.", "r²SCAN single point with band energies (6 atoms, 432 k-points, bands at 358 k-points): 29 s on 4 vCPUs (Intel Xeon 6975P-C).", "r²SCAN single point with density of states (6 atoms, 243 k-points, 1,944-point k-mesh for the density of states): 14 s on 4 vCPUs (Intel Xeon 6975P-C).", "r²SCAN+SOC single point with density of states (6 atoms, 243 k-points, 1,944-point k-mesh for the density of states): 4 s on one H100 GPU.", "Together these used 4.5 vCPU-hours and 4 s of an H100."]}}